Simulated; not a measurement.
{"formula": "FeCr2S4", "space_group": "I4_1/amd", "property": "relaxed structure and ground state", "method": {"name": "PBE+U (U = 3.5 eV on Fe and 2.8 eV on Cr)", "program": "dft", "in_general": "The crystal is relaxed with density functional theory in a plane-wave PAW code, using PBE+U, with spin. That is PBE, a GGA functional, with Dudarev's U of 2.4 eV on V, 2.8 eV on Cr, 3.9 eV on Mn, 3.5 eV on Fe, 3.32 eV on Co, 6.2 eV on Ni, 4.38 eV on Mo and 6.2 eV on W. DFT starts from a learned potential's guess (PET-MAD or PET-OMat) where that lies near the starting structure, and from the starting structure too where the guess goes far. A few collinear magnetic orders are tried wherever a moment survives, and the relaxation keeps the starting symmetry unless such an order, or an order of the orbitals, lowers it. All this is at 0 K, for perfectly ordered crystals, without zero-point energy, spin–orbit coupling or long-range dispersion forces. Each U acts on the metal's d orbitals, made orthogonal to its neighbours' orbitals. The values are those that Wang et al. use (2021, Sci. Rep. 11, 15496), but we refitted V's, Cr's and Fe's to measured enthalpies, since theirs act on other orbitals and are too strong on these. With a U the d electrons can settle in several states. So where a magnetic ion's electrons have a choice of orbitals, or a magnet has little or no gap, the DFT code searches for the lowest state within the cell. Where its orbitals have less symmetry than the crystal, the atoms are free to follow.", "caveats": ["The U was chosen for oxides and halides. In our tests with r²SCAN and its own U on 17 magnetic insulators of Cr to Ni with S, Se or Te, the gaps missed the measured ones by 0.6 eV on average with that U, and by 0.7 without. Those of Cr and Mn stayed too narrow, and those of FePS₃, La₂Co₂O₃Se₂ and NiS₂ became about 1 eV too wide. It also gave gaps of about 1.5 eV to NiS, which is probably a metal (Panda et al., arXiv:1311.7443), and to FeS as it relaxed from NiS's structure, though its real form has 0.04 (quoted by Ricci and Bousquet, arXiv:1511.01327)."]}, "notes": ["The U was chosen for oxides and halides. In our tests with r²SCAN and its own U on 17 magnetic insulators of Cr to Ni with S, Se or Te, the gaps missed the measured ones by 0.6 eV on average with that U, and by 0.7 without. Those of Cr and Mn stayed too narrow, and those of FePS₃, La₂Co₂O₃Se₂ and NiS₂ became about 1 eV too wide. It also gave gaps of about 1.5 eV to NiS, which is probably a metal (Panda et al., arXiv:1311.7443), and to FeS as it relaxed from NiS's structure, though its real form has 0.04 (quoted by Ricci and Bousquet, arXiv:1511.01327)."], "caution": "Some of these results are doubtful; see the notes after them.", "structure": {"origin_choice": 2, "cell": {"a": 7.174, "c": 10.233}, "sites": [["Fe", "4a", 0, 0.75, 0.125], ["Cr", "8d", 0, 0, 0.5], ["S", "16h", 0, 0.0196, 0.2614]], "relaxed_in": "PBE+U (U = 3.5 eV on Fe and 2.8 eV on Cr)", "starting_structure": "a measured one from the Crystallography Open Database", "before_relaxation": {"space_group": "Fd-3m", "origin_choice": 2, "cell": {"a": 9.998}, "sites": [["Fe", "8a", 0.125, 0.125, 0.125], ["Cr", "16d", 0.5, 0.5, 0.5], ["S", "32e", 0.258, 0.258, 0.258]]}}, "values": {"volume_Å3_per_atom": 18.81, "density_g_per_cm3": 3.63, "band_gap_eV": 0.91, "least_direct_gap_eV": 1.31, "magnetic_order": "ferromagnetic", "net_spin_moment_μB_per_formula_unit": 10.0, "largest_atomic_spin_moment_μB": 3.41}, "measured": ["Measured at an unlisted temperature, in space group Fd-3m: a = 9.998 Å (Riedel et al., Journal of Solid State Chemistry, 1981; COD 9012149). The relaxed volume is 5.4% larger. The relaxed crystal is less symmetric than the measured one: its cell's shape differs by strains of up to 0.6%, and its atoms are displaced by up to 0.04 Å."], "notes_on_the_results": {"notes": ["Relaxed FeCr₂S₄: space group I4_1/amd, which is within 0.1 Å of space group Fd-3m, 14 atoms in the primitive cell, 18.81 Å³ per atom, 3.63 g/cm³", "The crystal began in space group Fd-3m with 14 atoms in the primitive cell, and lost some of that symmetry.", "Neighbours: Fe has 4 S at 2.39 Å [FeS₄ tetrahedron]. Cr has 6 S (4 at 2.44 and 2 at 2.45 Å) [CrS₆ octahedron, angles 85 to 95°]. S has 1 Fe at 2.39 Å and 3 Cr (2 at 2.44 and 1 at 2.45 Å). The shortest Cr–Cr distance is 3.59 Å.", "Formation energy: not given, since in PBE+U it is measured from energies of Fe and Cr fitted to oxides and halides, which may not hold here. In our tests in r²SCAN+U such fitted energies put FeS₂, MoS₂, VN, WC and NiAl 0.3 to 0.6 eV per atom above their measured enthalpies.", "Energy above competing phases: not given, for the same reason.", "Magnetism: undecided, since the lowest states are too close to rank with confidence. One has a net moment of 6.0 μB per formula unit, and the results here are for another, which is ferromagnetic, with a net moment of 10.00 μB per formula unit (μ₀M = 0.885 T). The moments within atomic spheres, whose radii are about 0.4 of each atom's shortest bond and so grow with it, are Fe 3.41, Cr 2.99, S −0.11 μB.", "This is the lowest state found from 14 collinear starts. On the structure relaxed from parallel spins, rougher runs with fewer k-points give the states these energies in meV per Fe or Cr atom, by the share of pairs that are opposed: parallel, 0; none of Cr–Cr at 3.59 Å, none at 3.60 Å and half of Cr–Fe at 4.21 Å, +1.7; none of Cr–Cr at 3.59 Å, half at 3.60 Å and 3/4 of Cr–Fe at 4.21 Å, +11.3; Cr opposed to Fe (none of Cr–Cr at 3.59 Å, none at 3.60 Å and all of Cr–Fe at 4.21 Å), +11.5; all of Cr–Cr at 3.59 Å, half at 3.60 Å and half of Cr–Fe at 4.21 Å, +29. With each relaxed and with the full k-points, the best other state lies 1.0 meV per Fe or Cr atom higher. In the rougher runs, an opposed order at +1.7 meV per Fe or Cr atom has a gap in PBE+U that is 0.14 eV wider than parallel spins'. The list leaves out further states, from +16.7 up.", "Occupations of the d shells' natural orbitals, out of 1 for each spin, with U = 2.8 eV on Cr and 3.5 eV on Fe: Fe, majority 1.00, 0.99 × 4 and minority 0.98, 0.12 × 2, 0.08, 0.05; Cr, majority 0.99 × 3, 0.52 × 2 and minority 0.25 × 2, 0.06, 0.05 × 2.", "These electrons may settle in several states, and this is the lowest that a search found in this cell. Their orbitals have less symmetry than the starting structure, and the atoms were free to follow. A run that starts from free atoms' orbitals, with high parallel spins, ends instead in a metal. That lies 83 meV per atom above the lowest state that a search of the orbitals finds, with both on a starting guess that a learned potential had relaxed and DFT hadn't.", "Band gap (PBE+U): 0.91 eV, indirect, from Γ to a point near k = (0, 0, 0.89). Both edges belong to the majority spin. The least direct gap within one spin is 1.31 eV, at a point near k = (0, 0, 0.72). Here k is in the reciprocal axes of the conventional cell."], "on_the_method": {"caveats": ["Formation energy: not given, since in PBE+U it is measured from energies of Fe and Cr fitted to oxides and halides, which may not hold here. In our tests in r²SCAN+U such fitted energies put FeS₂, MoS₂, VN, WC and NiAl 0.3 to 0.6 eV per atom above their measured enthalpies."]}}, "run_times": {"this_calculation": ["PBE+U single point, 4 runs (14 atoms): from 11 s (4×4×4 k-mesh, spin-polarised) to 30 s (75 k-points, light settings) on 4 vCPUs (AMD EPYC), summing to 80 s.", "PBE+U search for the lowest filling of the orbitals, 3 runs (14 atoms, spin-polarised, light settings): from 5 s (2×2×2 k-mesh) to 84 s (16 k-points) on 4 vCPUs (AMD EPYC), summing to 1.8 min.", "PBE+U single point, 22 runs (spin-polarised): from 6 s (14 atoms, 3×3×3 k-mesh, light settings) to 33 s (28 atoms, 32 k-points, light settings) on 4 vCPUs (AMD EPYC), summing to 6.3 min.", "PBE+U single point (28 atoms, 32 k-points, spin-polarised, light settings): 18 s on 16 vCPUs (Intel Xeon).", "PBE+U relaxation, 4 runs (14 atoms, spin-polarised): from 24 s (75 k-points, 5 steps) to 35 s (5×5×5 k-mesh, 5 steps) on 4 vCPUs (AMD EPYC), summing to 2.0 min.", "PBE+U relaxation, 2 runs (14 atoms, 144 k-points, spin-polarised, 2 steps): 6 to 7 s each on 16 vCPUs (AMD EPYC).", "PBE+U single point with band energies (14 atoms, 144 k-points, bands at 62 k-points, spin-polarised): 34 s on 16 vCPUs (Intel Xeon).", "PBE+U single point with band energies, 2 runs (14 atoms, 144 k-points, spin-polarised): 22 s (bands at 23 k-points) and 23 s (bands at 17 k-points) on 4 vCPUs (AMD EPYC).", "Together these used 66 vCPU-minutes."]}}